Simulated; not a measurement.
{"formula": "Sr2RuPt3Ge4", "space_group": "P-4m2", "property": "optical response and colour of a metal", "method": {"name": "r²SCAN", "program": "dft", "known_error": "In our tests on 21 metals, its reflectance near 633 nm missed the measured one by 4 percentage points in the median, but by 19 to 28 in copper, TiN and AuAl₂, and in an earlier test by 38 in VN."}, "notes": ["The spectrum is that of independent particles, without local fields or spin–orbit coupling. The free electrons' damping isn't calculated, but taken as 0.1 eV. The transitions between bands are smeared by 0.1 eV, and their lifetimes, which would smooth peaks and dips, are left out.", "A reflectance is a flat surface's at normal incidence, and the colour is that of its mirror reflection in daylight. They and ε are means over polarisations. The film is free-standing and has that mean ε, and the sunlight is AM1.5G. The sphere is far smaller than the wavelength, and a value for a range is a mean over photon energy.", "The lowest plasmon is taken as the first energy at which ε₁ rises through zero with an ε₂ under 2, or under 5 if that zero is sharp. The strongest peak of energy loss can lie far higher. Over 8 eV ε₁ often grazes zero, so the plasmon can be many eV wide, and another zero could have counted. Its energy hasn't been tested against measurement."], "values": {"unscreened_plasma_energy_of_free_electrons_eV": 3.88, "least_unscreened_plasma_energy_over_polarisations_eV": 2.58, "polarisation_of_plasmon_and_onset": "across c", "lowest_plasmon_eV": 14.38, "interband_onset_eV": null, "reflectance_percent": {"450 nm": 47, "550 nm": 60, "633 nm": 60, "650 nm": 60}, "permittivity_at_633_nm": {"ε1": -5.9, "ε2": 20}, "interband_ε2": {"0.5 eV": 39, "0.75 eV": 48, "1 eV": 36, "1.25 eV": 29, "1.5 eV": 26, "2 eV": 19, "3 eV": 8.2, "5 eV": 5.4}, "plasmonic_quality_−ε1/ε2_at_633_nm": 0.29, "colour_CIELAB": {"L*": 81, "a*": -2, "b*": 11, "C*": 12}, "sunlight_absorbed_by_an_opaque_piece_percent": 41, "daylight_through_a_10_nm_film_percent": 29, "width_of_hyperbolic_range_eV": 0.0, "absorption_of_a_small_sphere_in_water_um2_per_um3": {"400 to 700 nm": 23, "700 to 1350 nm": 5.0}, "mean_interband_ε2_from_800_to_2500_nm": 36}, "structure": {"cell": {"a": 4.305, "c": 10.409}, "sites": [["Sr", "2g", 0, 0.5, 0.2521], ["Ru", "1a", 0, 0, 0], ["Pt", "1b", 0.5, 0.5, 0], ["Pt", "2g", 0, 0.5, 0.6271], ["Ge", "1c", 0.5, 0.5, 0.5], ["Ge", "1d", 0, 0, 0.5], ["Ge", "2g", 0, 0.5, 0.8754]], "relaxed_in": "r²SCAN", "starting_structure": "a calculated one from the Alexandria database"}, "ground_state": {"method": "r²SCAN", "program": "dft", "energy_above_hull_meV_per_atom": 0, "magnetic_order": "none"}, "notes_on_the_results": {"notes": ["The free electrons' plasma energy is 3.88 eV (4.4 across c and 2.6 along c). The plasmon is given for light polarised across c, where the crystal conducts best. That polarisation's ε₁ first rises through zero at 3.39 eV, but with an ε₂ of 6.6 that is too damped to count as a plasmon. The lowest zero that is sharp, or has little loss, is the plasmon at 14.38 eV.", "Up to 8 eV, the mean ε₂ of the transitions between bands has local peaks of 50 at 0.7 eV and 7.5 at 5.9 eV. For light polarised across c, the ε₂ of the transitions between bands is already over 1 at 0.3 eV, the lowest energy that is looked at, so no onset is given. A clear window, in which it stays under 1 just above the plasmon, is looked for only where the plasmon lies under 5 eV.", "Between 0.5 and 5 eV, a small sphere of it in water absorbs with its most prominent peak at 4.84 eV, where its cross-section for each volume is 55 μm² per μm³ and ε is 0.65 + 5.2i for the polarisation that absorbs most. The sphere's plasmon needs ε₁ near −3.5 and a small ε₂.", "From 5.90 eV to 7.36 eV, ε₁ is negative for one polarisation and positive for another, and that is the widest of several such stretches. But to count as hyperbolic it has to be larger in size than ε₂ in both, and no such range is 0.05 eV wide. Within that stretch it comes nearest at 6.20 eV, where ε is 1.6 + 6.4i across c and −1.6 + 7.3i along c."]}, "run_times": {"this_property": ["r²SCAN single point with independent-particle optics (10 atoms, 294 k-points, 147-point k-mesh for the optics, 162 bands, k·p interpolation between the k-points): 1.7 min on 4 vCPUs (AMD EPYC)."]}}